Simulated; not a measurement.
{"formula": "AgBi2PuO8", "space_group": "C2/m", "property": "Bader charges", "method": {"name": "r²SCAN, with Bader's analysis of the density", "program": "our DFT code", "known_error": "In our tests on over 100 crystals, our DFT code's and VASP's mean charges of an element differed by 0.01 e in the median, and by about 0.3 e at most, in perchlorates, where our DFT code's match a calculation with all the electrons."}, "notes": ["Sites are numbered by element in the order of the structure's list, and are given only where an element's atoms differ by 0.05 e or more.", "A Bader charge is not an oxidation state: in a salt it's usually smaller, and in an alloy it also counts how the atoms share the space.", "Our own script averages the atoms' charges, and gives any maximum of the density on a bond between two like atoms of a non-metal or metalloid to those atoms.", "Electrons between the atoms, as in an electride, count as an atom's unless the density has a maximum there.", "The values leave out spin–orbit coupling.", "The remaining notes are on the crystal's structure and ground state.", "A partly filled 5f shell has several states in r²SCAN, and a calculation can end in one that is up to 0.1 eV per atom above the lowest, with another gap and another ranking of the magnetic orders.", "r²SCAN puts the filled 5f levels of plutonium too high and the empty ones too low, which can close a gap.", "Without a U, r²SCAN can turn an insulating oxide or halide with moments into a metal.", "r²SCAN can give a metal moments that are too large, or that the real one lacks, and can choose the wrong order."], "caution": "The crystal's structure or ground state is in some doubt; see the notes after the results.", "values": {"mean_charges_e": {"Ag": 1.2, "Bi": 2.07, "Pu": 2.76, "O": -1.01}, "charges_of_unlike_sites_e": {"O1": -1.09, "O2": -1.01, "O3": -1.06, "O4": -0.89}, "mean_basin_volumes_Å3": {"Ag": 16.2, "Bi": 18.2, "Pu": 13.5, "O": 14.8}}, "structure": {"cell": {"a": 7.432, "b": 6.912, "c": 7.195, "beta": 94.03}, "sites": [["Ag", "2a", 0, 0, 0], ["Bi", "4i", 0.4556, 0, 0.2343], ["Pu", "2c", 0, 0, 0.5], ["O", "4g", 0, 0.2948, 0], ["O", "4h", 0, 0.284, 0.5], ["O", "4i", 0.1626, 0, 0.2384], ["O", "4i", 0.1987, 0, 0.6642]], "relaxed_in": "r²SCAN", "starting_structure": "a calculated one from the Alexandria database"}, "ground_state": {"method": "r²SCAN", "program": "our DFT code", "energy_above_hull_meV_per_atom": 74, "magnetic_order": "antiferromagnetic", "kind_of_order_is_decided_in_this_method": false}, "notes_on_the_results": {"notes": ["The remaining notes are on the crystal's structure and ground state.", "The ground state's moments on plutonium are the spins alone, without the orbital moments that spin–orbit coupling brings. The real moments on plutonium, and their order, may be quite different, or they may vanish.", "The magnetic order is undecided, since the lowest states are too close to rank with confidence."]}, "run_times": {"this_property": ["Our DFT code, r²SCAN single point with Bader charges (24 atoms, 256 k-points, spin-polarised): 6.0 min on 16 vCPUs (Intel Xeon)."]}}